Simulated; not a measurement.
{"property": "formation energy and charge levels of a defect in a 2D semiconductor or insulator", "host": "monolayer MoS₂ (2H)", "formula": "MoS2", "defect": "W on a site of S", "symbol": "W_S", "series": ["Atoms on a site of S, in monolayer MoS₂, with what is put in changing", "Monolayers with W on the site of an anion, with the host changing"], "method": "Plane-wave PAW DFT in our DFT code, on a free-standing monolayer that repeats only in its plane, with no symmetry and no vibrations. r²SCAN+rVV10 made 98 rough relaxations in a cell of 48 sites at one k-point, from different sites, remade bonds, random moves and net spins, and from the lowest neutral shapes among 120 relaxations in the learned potential PET-MAD and in another. r²SCAN+rVV10 relaxed the lowest few at each charge in the main cell of 108 sites at Γ, and HSE06, which has no dispersion here, relaxed the lowest few of those, and each charge's shape at the next. r²SCAN+rVV10 also tried HSE06's lowest. rev-vdW-DF2 relaxed only r²SCAN+rVV10's lowest, or failing that HSE06's. Each of these three functionals has its own lattice, which is held. Forces were brought under 0.025 eV/Å. The charges from −2 to +2 were tried. The screened hybrid is a single point on HSE06's structure. It is r²SCAN with a share of exact exchange that follows the sheet's calculated screening, from 6% at short range to 100% at long range. Spin–orbit coupling is only in the values that name it, which are single points with any moment along the normal. Each listed charge's lowest state in the main cell was tested by our DFT code's search for lower electronic states. A charged cell is corrected to a lone defect by our own form of the dielectric-slab correction (after Komsa and others, Phys. Rev. X 4, 031044), with r²SCAN+rVV10's static polarisabilities and the far atoms' potentials.", "lab_check_and_known_error": "This kind missed its lab check for levels, sites and ionisation energies, and passed it for the type of doping. The levels were measured by tunnelling in Mo and W dichalcogenides on substrates, while these sheets are free, and are themselves uncertain by 0.1 to 0.35 eV. With spin–orbit shifts added, HSE06's one-electron levels missed 21 measured depths by 0.30 eV on average (14% of the gap, against a mark of 10%), mostly by being shallower, and ordered 87% of clearly different pairs rightly. Its charge transition levels missed 12 by 0.29 eV (15%), the screened hybrid's by 0.27 (14%), and both ordered only 55% rightly. HSE06 had the measured type of doping in 24 of 26 cases, and the site, shape or spin in 10 of 14, some of them measured on thicker crystals, and two hosts' ionisation energies missed by 3% on average. Before doubtful measurements were set aside those were 25 of 29, 10 of 15 and, for three hosts, 6%. No formation energy was checked against a measurement. In r²SCAN+rVV10, and mostly in Mo and W dichalcogenides, a cell about twice as large moved formation energies and levels by 0.02 eV on average (under 1% of the mean energy or gap), though a shallow carrier's can move by 0.2. In that functional VASP repeated 49 formation energies to 0.02 eV on average (0.7% of their mean size), and 99 levels to under 0.01 eV (0.3% of the gap). In 59 cases from across this kind, a search with three times the starts found an HSE06 state that was over 0.1 eV lower (4% of a typical gap) at 10 of 195 charges, by up to 0.85 eV, though at none in a Mo or W dichalcogenide.", "definitions": "A defect counts as named while its guests stay near their sites and no other atom leaves its own by most of a bond. Other defects of the same atoms, such as swaps, weren't searched in full. Charge transition levels are thermodynamic, between the lowest shapes and spins found at each charge, and include the weakly screened energy of charging a sheet in vacuum. Of the band gaps, only the screened hybrid's and G₀W₀'s have that energy too, so a level just beyond another method's edge (a negative depth) can be inside a free sheet's gap. The screened hybrid's depths can be a few tenths of an eV too large, as its gap is mostly wider than G₀W₀'s and lacks spin–orbit coupling. A substrate or a dielectric would narrow the gap, and make donors and acceptors shallower. A carrier spreads over the cell if its mean weight on the outer half of the atoms is over 60% of that on all. A charge that is only such a carrier isn't counted, and a method that doesn't hold a charge has no value for its levels. A defect that is positive at mid-gap acts as a donor, and one that is negative as an acceptor, while a neutral one may still be a deep trap. There two charges are given where a level lies within 0.1 eV, and a neutral defect's spread carrier counts as given up. The screening length is 2π times the in-plane polarisability. One-electron levels are Kohn–Sham eigenvalues above that method's valence band, aligned by the far atoms with no charge correction. They're among the ten bands on either side of the last filled one, less those that spread over the cell. Without spin or spin–orbit coupling each holds two electrons. HSE06's solid reservoirs have r²SCAN+rVV10's cells, which are scaled to its own minimum unless they hold layers, chains or molecules. In a limit that is rich in one of the host's elements, the monolayer sets the other's, and no further compound is considered. A method in which the monolayer is unstable against its elements has no such limits. Heights count from the bent sheet, and nearest atoms are in Å from the defect's middle, with z along the normal. Moments are Hirshfeld's. A small v is a vacancy.", "notes": ["At the charge -2, HSE06 didn't hold a further electron at the defect."], "host_values": {"lattice_constants_Å": {"HSE06": [3.15], "r²SCAN+rVV10": [3.172], "rev-vdW-DF2": [3.17]}, "bonds_in_HSE06_Å": {"Mo–S": [2.39]}, "band_gap_eV": {"HSE06": 2.22, "screened hybrid": 2.75, "r²SCAN+rVV10": 1.77, "rev-vdW-DF2": 1.73, "r²SCAN+rVV10 with spin–orbit coupling": 1.73, "G₀W₀ from r²SCAN, on HSE06's structure": 2.49}, "valence_band_from_the_vacuum_eV": {"HSE06": -6.38, "screened hybrid": -6.66, "r²SCAN+rVV10": -6.16, "rev-vdW-DF2": -6.16, "r²SCAN+rVV10 with spin–orbit coupling": -6.12}, "static_screening_length_in_r²SCAN+rVV10_Å": 42.2, "formation_energy_eV_per_formula_unit": {"HSE06": -2.92, "r²SCAN+rVV10": -2.78, "rev-vdW-DF2": -2.68}}, "formation_energy_when_neutral_eV": {"from bcc W and α-S": {"HSE06": 6.44, "r²SCAN+rVV10": 6.62, "rev-vdW-DF2": 6.44}, "on the two limits": "They are lower bounds, since a guest's own compounds with the host's elements may form first, which can raise them by several eV.", "Mo-rich, with W from bcc W": {"HSE06": 4.98, "r²SCAN+rVV10": 5.23, "rev-vdW-DF2": 5.1}, "S-rich, with W from bcc W": {"HSE06": 6.44, "r²SCAN+rVV10": 6.62, "rev-vdW-DF2": 6.44}}, "charge_with_the_Fermi_level_at_mid_gap": {"HSE06": "0", "screened hybrid": "+1 or 0", "r²SCAN+rVV10": "0", "rev-vdW-DF2": "0"}, "charges_stable_within_the_gap": {"HSE06": [1, 0, -1], "screened hybrid": [1, 0, -1]}, "charge_transition_levels": [{"transition": "(+2/+1)", "from_the_vacuum_eV": {"HSE06": -6.79, "screened hybrid": -6.78, "r²SCAN+rVV10": -6.73, "rev-vdW-DF2": -6.62, "r²SCAN+rVV10 with spin–orbit coupling": -6.73}, "above_the_valence_band_eV": {"HSE06": -0.41, "screened hybrid": -0.12, "r²SCAN+rVV10": -0.57, "rev-vdW-DF2": -0.46, "r²SCAN+rVV10 with spin–orbit coupling": -0.6}, "below_the_conduction_band_eV": {"HSE06": 2.63, "screened hybrid": 2.87, "r²SCAN+rVV10": 2.34, "rev-vdW-DF2": 2.18, "r²SCAN+rVV10 with spin–orbit coupling": 2.33}}, {"transition": "(+1/0)", "from_the_vacuum_eV": {"HSE06": -5.42, "screened hybrid": -5.37, "r²SCAN+rVV10": -5.39, "rev-vdW-DF2": -5.44, "r²SCAN+rVV10 with spin–orbit coupling": -5.37}, "above_the_valence_band_eV": {"HSE06": 0.96, "screened hybrid": 1.28, "r²SCAN+rVV10": 0.77, "rev-vdW-DF2": 0.72, "r²SCAN+rVV10 with spin–orbit coupling": 0.76}, "below_the_conduction_band_eV": {"HSE06": 1.27, "screened hybrid": 1.47, "r²SCAN+rVV10": 1.0, "rev-vdW-DF2": 1.01, "r²SCAN+rVV10 with spin–orbit coupling": 0.97}}, {"transition": "(0/-1)", "from_the_vacuum_eV": {"HSE06": -4.44, "screened hybrid": -4.43, "r²SCAN+rVV10": -4.46, "rev-vdW-DF2": -4.44, "r²SCAN+rVV10 with spin–orbit coupling": -4.43}, "above_the_valence_band_eV": {"HSE06": 1.94, "screened hybrid": 2.23, "r²SCAN+rVV10": 1.71, "rev-vdW-DF2": 1.72, "r²SCAN+rVV10 with spin–orbit coupling": 1.69}, "below_the_conduction_band_eV": {"HSE06": 0.28, "screened hybrid": 0.52, "r²SCAN+rVV10": 0.06, "rev-vdW-DF2": 0.01, "r²SCAN+rVV10 with spin–orbit coupling": 0.04}}], "agreement_of_the_methods": "HSE06, r²SCAN+rVV10 and rev-vdW-DF2 agree on the sign of the formation energy from the elements, and span 0.18 eV, or 3% of the largest. HSE06, screened hybrid, r²SCAN+rVV10 and rev-vdW-DF2 agree on its charge at mid-gap, though a level lies close to there. From the vacuum, the 4 functionals' (+2/+1) levels span 0.17 eV, or 8% of HSE06's gap. From the vacuum, the 4 functionals' (+1/0) levels span 0.07 eV, or 3% of HSE06's gap. From the vacuum, the 4 functionals' (0/-1) levels span 0.03 eV, or 1% of HSE06's gap.", "states": [{"charge": 2, "method": "HSE06", "net_spin_μB": 0, "structure": "One W lies 0.14 Å outwards and 0.70 Å sideways from a site of S, with 4 S at 2.45 (×2) and 3.13 (×2) Å and 4 Mo at 2.48 (×2), 2.89 and 3.37 Å.", "Bader_charges_e": ["W +0.73"], "one_electron_levels_in_the_gap_eV": {"HSE06": ["1.25 (×2): empty, 46% on W, 32% on Mo, 22% on S", "1.64: empty, 53% on W, 27% on Mo, 20% on S", "1.89: empty, 61% on Mo, 29% on S, 10% on W", "1.96: empty, 55% on Mo, 32% on S, 13% on W"], "r²SCAN+rVV10 with spin–orbit coupling": ["0.62 (×2): empty", "0.87 (×2): empty", "1.11 (×2): empty", "1.39 (×2): empty", "1.49 (×2): empty"]}, "charge_correction_eV": 3.16, "nearest_atoms": ["W 0.00 0.00 1.58", "Mo 2.06 1.19 -0.07", "S -2.43 0.33 1.52", "S -0.93 -2.27 1.52", "Mo -1.01 1.28 -0.28", "Mo 0.60 -1.52 -0.28", "S 3.65 0.32 1.50", "S 2.10 3.00 1.50", "S -0.91 2.99 1.41", "S 2.13 -2.29 1.41", "S 0.60 0.34 -1.79", "Mo -2.54 -1.47 -0.08"], "next_states_found": [{"higher_by_eV": {"HSE06": 0.4}, "net_spin_μB": 2, "structure": "One W lies 0.29 Å outwards and 0.70 Å sideways from a site of S, with 4 S at 2.46 (×2), 3.13 and 3.15 Å and 4 Mo at 2.54 (×2), 3.07 and 3.47 Å."}]}, {"charge": 1, "method": "HSE06", "net_spin_μB": 1, "structure": "One W lies 0.24 Å outwards and 0.59 Å sideways from a site of S, with 4 Mo at 2.52 (×2), 2.90 and 3.54 Å and 4 S at 2.52 (×2) and 3.09 (×2) Å.", "largest_moments_μB": ["W 0.96", "Mo 0.09", "Mo -0.07", "Mo -0.07"], "Bader_charges_e": ["W +0.70"], "one_electron_levels_in_the_gap_eV": {"HSE06": ["0.14: up, filled, 46% on W, 35% on Mo, 19% on S", "1.67: up, empty, 39% on Mo, 35% on W, 26% on S", "1.92: up, empty, 52% on W, 28% on Mo, 20% on S", "2.04: up, empty, 63% on Mo, 28% on S, 9% on W", "1.85: down, empty, 44% on Mo, 29% on W, 28% on S", "2.06: down, empty, 67% on Mo, 25% on S, 7% on W", "2.20: down, empty, 54% on Mo, 26% on S, 20% on W"], "r²SCAN+rVV10 with spin–orbit coupling": ["0.32: filled", "1.15: empty", "1.24: empty", "1.34: empty", "1.50: empty", "1.55: empty", "1.62: empty"]}, "charge_correction_eV": 0.82, "nearest_atoms": ["W 0.00 0.00 1.67", "Mo 1.99 1.15 -0.09", "S -1.03 -2.29 1.49", "Mo 0.48 -1.53 -0.27", "S -2.50 0.26 1.49", "Mo -1.09 1.19 -0.26", "S 2.03 -2.31 1.42", "S -0.99 2.92 1.42", "S 3.56 0.29 1.49", "S 2.03 2.95 1.49", "S 0.51 0.30 -1.78", "Mo -2.65 -1.52 -0.12"]}, {"charge": 0, "method": "HSE06", "net_spin_μB": 2, "structure": "One W lies 0.28 Å outwards and 0.30 Å sideways from a site of S, with 3 Mo at 2.50 and 2.71 (×2) Å and 4 S at 2.76 (×2) and 3.11 (×2) Å.", "largest_moments_μB": ["W 1.85", "Mo -0.18", "Mo -0.12", "Mo -0.12", "Mo 0.10", "Mo 0.09", "Mo 0.07"], "Bader_charges_e": ["W +0.59"], "one_electron_levels_in_the_gap_eV": {"HSE06": ["0.49: up, filled, 55% on W, 25% on Mo, 20% on S", "0.68: up, filled, 53% on W, 25% on Mo, 22% on S", "2.05: up, empty, 49% on W, 28% on Mo, 23% on S", "0.16: down, filled, 65% on Mo, 25% on S, 10% on W"], "r²SCAN+rVV10 with spin–orbit coupling": ["0.12: filled", "0.58: filled", "0.85: filled", "1.46: empty"]}, "nearest_atoms": ["W 0.00 0.00 1.73", "Mo 1.80 0.77 -0.14", "Mo 0.24 -1.94 -0.15", "Mo -1.31 0.76 -0.26", "S -2.73 -0.19 1.44", "S -1.21 2.47 1.43", "S 3.30 -0.15 1.48", "S 1.78 -2.79 1.48", "S 1.80 2.53 1.46", "S -1.29 -2.82 1.46", "S 0.28 -0.16 -1.75"], "next_states_found": [{"higher_by_eV": {"HSE06": 0.27}, "net_spin_μB": 0, "structure": "One W lies 1.07 Å sideways from a site of S, with 4 Mo at 2.30, 2.61, 3.08 and 3.18 Å and 3 S at 2.38 and 2.52 (×2) Å. Of the host's atoms, these have drawn apart: Mo–S from 2.39 to 3.28 Å. The sheet bends by 0.2 Å across the cell."}]}, {"charge": -1, "method": "HSE06", "net_spin_μB": 3, "structure": "One W lies 0.34 Å outwards from a site of S, with 3 Mo at 2.68 Å and 6 S at 3.08 Å.", "largest_moments_μB": ["W 2.74", "Mo -0.20", "Mo -0.20", "Mo -0.20", "Mo 0.13", "Mo 0.13", "Mo 0.13"], "Bader_charges_e": ["W +0.47"], "one_electron_levels_in_the_gap_eV": {"HSE06": ["0.19 (×2): up, filled, 66% on Mo, 25% on S, 9% on W", "1.00 (×2): up, filled, 60% on W, 22% on Mo, 19% on S", "1.11: up, filled, 57% on W, 25% on Mo, 19% on S", "0.33 (×2): down, filled, 59% on Mo, 26% on S, 16% on W"], "r²SCAN+rVV10 with spin–orbit coupling": ["0.05: filled", "0.18 (×2): filled", "0.27: filled", "0.96: filled", "1.15: filled", "1.28: filled"]}, "charge_correction_eV": 0.7, "nearest_atoms": ["W 0.00 0.00 1.80", "Mo -1.58 0.91 -0.16", "Mo 0.00 -1.83 -0.16", "Mo 1.58 0.91 -0.16", "S -1.53 2.65 1.47", "S 1.53 -2.65 1.47", "S 3.06 0.00 1.47", "S 1.52 2.65 1.47", "S -3.06 -0.01 1.47", "S -1.53 -2.65 1.47", "S 0.00 0.00 -1.68"], "next_states_found": [{"higher_by_eV": {"HSE06": 0.25}, "net_spin_μB": 1, "structure": "One W lies 0.13 Å inwards and 0.72 Å sideways from a site of S, with 4 Mo at 2.42 (×2), 2.81 and 3.21 Å and 3 S at 2.51 (×2) and 2.99 Å."}]}], "lowest_neutral_shapes_of_the_search": [{"method": "r²SCAN+rVV10, roughly, in the small cell", "above_the_lowest_eV": 0.0, "net_spin_μB": 2, "structure": "One W lies 0.22 Å outwards and 0.58 Å sideways from a site of S, with 4 Mo at 2.54 (×2), 2.91 and 3.54 Å and 4 S at 2.56 (×2) and 3.17 (×2) Å."}, {"method": "r²SCAN+rVV10, roughly, in the small cell", "above_the_lowest_eV": 0.02, "net_spin_μB": 2, "structure": "One W lies 0.25 Å outwards and 0.32 Å sideways from a site of S, with 3 Mo at 2.49 and 2.70 (×2) Å and 4 S at 2.76, 2.79 and 3.13 (×2) Å."}, {"method": "r²SCAN+rVV10, roughly, in the small cell", "above_the_lowest_eV": 0.11, "net_spin_μB": 0, "structure": "One W lies 1.11 Å sideways from a site of S, with 4 Mo at 2.31, 2.62, 3.09 and 3.22 Å and 3 S at 2.38 and 2.54 (×2) Å. Of the host's atoms, these have drawn apart: Mo–S from 2.40 to 3.32 Å."}, {"method": "r²SCAN+rVV10, roughly, in the small cell", "above_the_lowest_eV": 0.22, "net_spin_μB": 0, "structure": "One W lies 0.77 Å sideways from a site of S, with 4 Mo at 2.45 (×2), 2.89 and 3.27 Å and 2 S at 2.46 Å."}], "run_times": ["r²SCAN+rVV10 single point in our DFT code (48 atoms): 16 s on 4 vCPUs (AMD EPYC).", "r²SCAN+rVV10 rough relaxations of the search, up to eight in turn, in our DFT code, 23 runs (48 atoms): 70 to 1,769 s each on 4 vCPUs (AMD EPYC, Intel Xeon).", "relaxations with a learned potential, and not DFT (48 atoms): 12 s on one shared H100.", "relaxations with the learned potential PET-MAD, and not DFT (48 atoms): 79 s on 16 vCPUs (Intel Xeon).", "r²SCAN+rVV10 single point in our DFT code, 6 runs (108 atoms): 25 to 225 s each on 16 vCPUs (AMD EPYC, Intel Xeon).", "r²SCAN+rVV10 relaxation in our DFT code, 14 runs (108 atoms): 73 to 535 s each on 16 vCPUs (AMD EPYC, Intel Xeon, Intel Xeon 6975P-C).", "HSE06 single point in our DFT code (108 atoms): 13 s on one H200.", "HSE06 relaxation in our DFT code, 15 runs (108 atoms): 190 to 1,736 s each on 16 vCPUs (AMD EPYC, AMD EPYC 9755, Intel Xeon).", "HSE06 search for a lower electronic state in our DFT code, 5 runs (108 atoms): 30 to 61 s each on one H100.", "r²SCAN+rVV10 search for a lower electronic state in our DFT code, 7 runs (108 atoms): 131 to 843 s each on 16 vCPUs (AMD EPYC, Intel Xeon).", "screened hybrid single point in our DFT code (108 atoms): 22 s on one H200.", "screened hybrid single point with a search for a lower electronic state in our DFT code, 4 runs (108 atoms): 51 to 91 s each on one H100.", "rev-vdW-DF2 single point in our DFT code (108 atoms): 21 s on 16 vCPUs (AMD EPYC).", "rev-vdW-DF2 relaxation with a search for a lower electronic state in our DFT code, 4 runs (108 atoms): 53 to 429 s each on 16 vCPUs (Intel Xeon).", "r²SCAN+rVV10 spin–orbit single point in our DFT code (108 atoms): 10 s on one H200.", "r²SCAN+rVV10 spin–orbit single point with a search for a lower electronic state in our DFT code, 4 runs (108 atoms): 17 to 60 s each on one H100."]}